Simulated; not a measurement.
{"formula": "Ba2NdBiO6", "space_group": "C2/m", "property": "orbital make-up of the electronic states", "method": {"name": "r²SCAN, with Löwdin's projections of the states", "program": "our DFT code", "known_error": "In our tests on 61 crystals, our DFT code and VASP agreed within 0.05 eV on a centre and 1 point on a share nine times in ten, but another choice of orbitals often changes a share by 10 to 60% of itself, and typically moves a centre by 0.1 eV, or by 0.3 for an early metal's d and 0.7 for a metal's p."}, "notes": ["Our DFT code projects the states on free atoms' orbitals, made orthogonal by Löwdin's method, and our own script averages over energy, so counts and shares are approximate.", "A shell's centre is the mean energy of the middle 80% of its filled states, over all its element's atoms, and its marks are the means around their 10% and 90% points. Its count includes its share of the bonds, so a formally empty shell has one too.", "What a shell has below the lowest energy that is counted, as in the 2s bands of N, O and F, is left out, so its count can be short.", "Energies are from the valence-band top, and states are counted down to −12 eV, or −17 for Ba 5p and Bi 6s. A shell may have gaps between its marks, so its centre is a mean and needn't be a level. Weight in a distant band can pull a mark far out, and the centre too.", "The shares of the highest filled and the lowest empty state are means over any states that are degenerate with them. Those within 0.3 eV can differ, since a flatter band nearby can outweigh that state.", "The rest of the states lies in shells that aren't named, such as most elements' outer s, or in no orbital, as between the atoms. Most metals' empty p shells aren't projected on, so their neighbours' counts and shares take in part of that weight.", "The empty d shell of Ba is projected on for the shares, and not for the counts.", "The d shells of Ba and Nd are wide enough to take in part of the neighbours' states, so their weight in the filled states can be too high.", "These states are calculated without spin–orbit coupling, which would split Ba 5p and Bi 6p.", "The remaining notes are on the crystal's structure and ground state.", "Nd is calculated as trivalent, with its 4f electrons held in the core, so their moment and levels are left out. Its PAW file is pslibrary's, regenerated with an added f projector that was set by agreement with VASP.", "The gap in r²SCAN is usually too narrow, but the 4f levels that are left out, above all Pr's and Tb's, can really lie inside a wide gap, and make the real one narrower still.", "The ground state's values with spin–orbit coupling are our DFT code's without it, plus the changes that VASP finds in r²SCAN, since our DFT code can't add it with our PAW files that hold 4f electrons in the core."], "structure": {"cell": {"a": 10.659, "b": 6.169, "c": 6.222, "beta": 125.24}, "sites": [["Ba", "4i", 0.2481, 0, 0.7413], ["Nd", "2a", 0, 0, 0], ["Bi", "2d", 0, 0.5, 0.5], ["O", "4i", 0.2638, 0, 0.1918], ["O", "8j", 0.0395, 0.2604, 0.3042]], "relaxed_in": "r²SCAN", "starting_structure": "a calculated one from the Materials Project"}, "values": {"filled_shells": {"Ba 5p": {"electrons_per_atom": 5.9, "centre_eV": -10.55, "lower_mark_eV": -10.7, "upper_mark_eV": -10.2}, "Nd 5d": {"electrons_per_atom": 1.4, "centre_eV": -1.98, "lower_mark_eV": -5.7, "upper_mark_eV": -0.9}, "Bi 6s": {"electrons_per_atom": 1.0, "centre_eV": -7.95, "lower_mark_eV": -10.4, "upper_mark_eV": -7.8}, "Bi 6p": {"electrons_per_atom": 1.1, "centre_eV": -3.34, "lower_mark_eV": -3.7, "upper_mark_eV": -2.7}, "O 2p": {"electrons_per_atom": 5.1, "centre_eV": -1.24, "lower_mark_eV": -3.5, "upper_mark_eV": -0.3}}, "shares_within_0.3_eV_of_the_valence_band_top_percent": {"O 2p": 95, "Ba 5d": 2, "the rest": 3}, "shares_within_0.3_eV_of_the_conduction_band_bottom_percent": {"O 2p": 42, "Bi 6s": 31, "Nd 5d": 17, "Ba 5d": 1, "the rest": 9}, "shares_of_the_highest_filled_state_percent": {"O 2p": 96, "Ba 5d": 1, "the rest": 3}, "shares_of_the_lowest_empty_state_percent": {"O 2p": 38, "Bi 6s": 32, "Nd 5d": 20, "Ba 5d": 2, "the rest": 9}}, "ground_state": {"method": "r²SCAN", "program": "our DFT code", "energy_above_hull_meV_per_atom": 0, "magnetic_order_without_4f_moments": "none"}, "notes_on_the_results": {"notes": ["The highest energy at which Ba 5p holds most of the states is −10.40 eV, and the next band begins 2.15 eV above that."]}, "run_times": {"this_property": ["Our DFT code, r²SCAN single point with density of states, 2 runs (10 atoms, 6×6×6 k-mesh, 13×13×13 k-mesh for the density of states): 33 to 36 s each on 16 vCPUs (AMD EPYC).", "Of these, the runs added for the analysis of the shells (methods run: r²SCAN) used 8.8 vCPU-minutes.", "Of these, the runs added for the analysis of the band edges (methods run: r²SCAN) used 9.6 vCPU-minutes.", "A calculation may also rest on runs that weren't added for it."]}}